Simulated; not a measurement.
{"material": "amorphous SiO₂/largely crystalline HfO₂ with an oxide layer of 75% W and 25% Yb", "family": "dipole layers between amorphous silica and largely crystalline hafnia", "design": {"dopant": "W", "codopant": "Yb", "share": 25}, "added_cations_1e14_per_cm2": {"W": 5.44, "Yb": 1.81}, "method": "Learned potentials made this structure. NEP89 quenched the two films, and PET-MAD relaxed them, and then, with every mass set to 25 u, melted the middle of the stack at 5000 K, held it at 3200 K for 4.5 ps, cooled it to 1400 K in 9 ps and then to 100 K, and relaxed it. r²SCAN in VASP at 420 eV (PAW, Γ point, dipole correction) then relaxed it for up to 12 steps, towards 0.12 eV/Å. Atoms tagged 0 stayed where the potentials put them, and those tagged 2 moved as one body. A threshold shift is the vacuum step of a blank, which is the same stack with a layer of HfO₂, less this stack's. The learned potential is poor for open 4f shells, so it melted Lu in place of Yb, and only the DFT relaxation tells the two apart. There Yb is trivalent, with its 4f electrons held in the core, so their levels are left out of the gap. Our DFT code has no PAW file of Eu, Gd or Yb with 4f in the core, so VASP calculated these cells. The undoped ones are our DFT code's.", "check_against_measurements": "This method missed its check: for six elements, differences between mean shifts were 0.32 V off, where 0.25 was allowed and predicting no change gives 0.44. That supports a large change's direction, and not its size. The other quantities are unchecked. No measured shift was compared for W. No measured shift was compared for Yb.", "limits": "There is no silicon channel, gate metal or fixed charge, and the layer was put at the interface by hand. The potentials have no explicit long-range electrostatics. PET-MAD's energies favour large dipoles more than r²SCAN's do, so it probably exaggerates differences between layers. The slab's free faces can set its gap. The melt's height is fixed by an assumed volume for each oxide, which the added thickness mostly repeats.", "note": "This is one small glass. Its step scatters from glass to glass by 0.6 to 1.2 V, depending on the layer, so only the mean of many is a prediction. A state's shares are of its weight inside VASP's PAW spheres, and another division would give other shares.", "zero_of_the_shifts": "The blank only adds HfO₂ to HfO₂, which should shift nothing, yet its vacuum step lies 0.26 ± 0.05 V from that of the stack with no layer, for an unknown cause. So the zero of these shifts is unsure by about that much, and those from the blank were mostly more negative than the measured ones. This layer's mean shift is negative from the blank and positive from the stack with no layer, so the calculation doesn't show which way it moves a threshold.", "threshold_shift_of_all_cells_V": {"mean": -0.183, "standard_error": 0.09, "cells": 126, "mean_from_the_stack_with_no_layer": 0.083}, "r2SCAN": {"vacuum_step_hafnia_less_silica_eV": -2.571, "slab_gap_eV": 3.394, "highest_filled_state_shares": {"O": 0.93, "Si": 0.01, "Hf": 0.0, "W": 0.0, "Yb": 0.06}, "lowest_empty_state_shares": {"O": 0.2, "Si": 0.0, "Hf": 0.07, "W": 0.72, "Yb": 0.0}, "threshold_shift_V": 1.275, "largest_force_left_eV_per_angstrom": 0.263, "dopants": {"W": {"effective_coordination_number": 4.46, "oxygen_bond_angstrom": 1.829, "share_of_its_oxygens_on_Si": 0.19, "share_of_its_oxygens_on_Hf": 0.5}, "Yb": {"effective_coordination_number": 5.61, "oxygen_bond_angstrom": 2.229, "share_of_its_oxygens_on_Si": 0.17, "share_of_its_oxygens_on_Hf": 0.67}}, "Si_O_Si_bridges": 44, "oxygens_on_one_Si": 8, "O_O_bonds": 0}, "structure_from_the_learned_potentials": {"cell_angstrom": [10.5, 10.5, 30.0], "elements": "O O Si O O O O Si O O O Si O O O Si O Si Si O O O O O O O Si O Si Si O O O Si O O Si O Si O Si O O O O Si O O Si O Si O O O O Si O O Si O O Si Si O O Si Si O Si Si O O O O Hf O O O O O O O O O Hf Hf O Hf Hf O O Hf O Hf O O O Hf O Hf Hf O O O O O O Hf Hf O O O Hf Hf O O Hf O Hf O O Hf O O O Hf O O O O Hf Hf O Hf O O O Hf O O O O Hf Hf O O W O W O O O W O O W Yb O O O O W O W O O Yb O O O O O O", "tags": "10001001100001100100101100100110101011111001100111110011100001001111001122121112221222121112211211212121222122111212121122221221111222112111212111111111111111111111111111111", "positions_angstrom": [[6.468, 9.262, 9.662], [10.329, 9.98, 5.286], [3.38, 1.358, 5.989], [6.757, 5.049, 8.183], [1.506, 1.229, 11.862], [6.169, 8.656, 5.485], [4.841, 9.188, 7.668], [3.889, 8.49, 11.746], [5.039, 4.715, 13.073], [3.032, 5.545, 5.06], [8.821, 7.913, 5.362], [7.364, 7.682, 6.029], [7.902, 3.769, 6.214], [8.641, 7.749, 10.08], [2.49, 2.379, 9.827], [0.332, 0.782, 6.104], [10.494, 8.426, 7.394], [3.897, 2.163, 9.029], [10.331, 9.633, 8.483], [9.469, 2.91, 8.21], [9.296, 4.632, 10.289], [4.723, 3.605, 8.81], [5.854, 5.167, 10.645], [4.799, 0.868, 9.556], [10.488, 4.592, 6.506], [1.016, 7.548, 5.095], [8.97, 3.134, 9.729], [3.54, 8.05, 5.723], [9.413, 3.357, 6.649], [5.465, 5.908, 12.038], [6.223, 5.16, 15.514], [0.295, 0.471, 7.707], [10.12, 2.147, 10.411], [10.304, 8.426, 5.764], [4.147, 6.888, 11.8], [1.853, 0.997, 5.668], [2.078, 0.092, 12.844], [8.031, 3.074, 12.272], [4.974, 0.088, 13.549], [3.934, 3.813, 15.106], [1.193, 2.423, 10.848], [9.912, 2.078, 5.782], [6.963, 6.157, 5.725], [7.321, 3.037, 9.733], [1.015, 4.886, 9.029], [3.625, 4.202, 5.827], [1.872, 6.428, 7.226], [2.446, 9.112, 12.218], [7.789, 8.638, 9.0], [3.994, 8.97, 10.199], [6.164, 4.181, 9.411], [6.215, 2.752, 14.471], [3.558, 1.579, 7.596], [3.666, 2.724, 5.137], [3.48, 0.71, 13.402], [4.995, 9.761, 9.211], [4.964, 9.133, 12.811], [4.324, 0.111, 5.522], [2.386, 6.914, 5.742], [5.187, 4.408, 6.194], [7.48, 7.823, 7.628], [10.066, 8.024, 10.835], [4.714, 9.126, 6.066], [2.556, 3.998, 7.05], [0.41, 9.097, 9.901], [0.34, 5.084, 10.484], [5.436, 4.146, 14.525], [1.059, 4.846, 15.208], [6.7, 4.818, 6.571], [1.29, 4.928, 7.462], [0.374, 6.618, 10.998], [8.739, 9.906, 8.672], [6.433, 5.572, 24.875], [1.183, 8.326, 23.115], [5.118, 0.469, 17.069], [1.175, 5.598, 22.923], [10.167, 1.584, 20.636], [8.644, 6.196, 15.466], [9.944, 9.541, 21.267], [4.687, 8.328, 23.103], [4.686, 0.352, 22.918], [6.433, 0.322, 24.871], [2.907, 6.724, 20.675], [2.931, 5.573, 24.869], [9.936, 9.446, 23.412], [8.181, 1.609, 24.508], [4.765, 2.214, 17.874], [8.182, 6.858, 24.505], [1.191, 0.263, 20.758], [2.963, 9.733, 21.313], [9.765, 4.74, 21.167], [4.683, 1.61, 24.502], [4.682, 3.076, 23.112], [4.627, 0.252, 20.707], [6.385, 4.452, 21.303], [9.933, 8.01, 24.94], [4.719, 4.568, 19.179], [8.38, 0.413, 20.786], [6.431, 8.013, 24.927], [4.58, 5.761, 20.805], [4.683, 6.862, 24.496], [6.489, 9.916, 21.213], [6.431, 2.763, 24.936], [4.97, 2.16, 20.417], [1.179, 3.073, 23.112], [9.93, 5.568, 24.875], [8.189, 8.322, 23.114], [7.767, 5.21, 17.036], [9.928, 4.192, 23.405], [9.93, 2.761, 24.932], [2.65, 1.278, 19.816], [1.254, 3.98, 19.577], [7.926, 5.751, 20.881], [2.929, 4.194, 23.405], [0.404, 7.109, 19.938], [2.936, 8.012, 24.926], [1.324, 5.54, 20.823], [9.936, 0.32, 24.884], [0.022, 6.354, 16.163], [4.535, 7.487, 18.406], [2.93, 2.762, 24.932], [2.936, 9.445, 23.401], [8.188, 0.347, 22.927], [4.684, 5.598, 22.919], [3.051, 4.221, 21.275], [1.181, 1.609, 24.504], [2.937, 0.321, 24.869], [7.756, 2.081, 19.928], [2.538, 3.775, 17.514], [6.139, 7.021, 20.602], [6.28, 3.161, 19.13], [6.433, 4.194, 23.406], [8.179, 3.069, 23.112], [1.18, 6.86, 24.504], [5.372, 9.983, 18.876], [7.74, 4.755, 19.157], [8.18, 5.597, 22.923], [3.174, 3.146, 19.406], [5.328, 0.05, 15.116], [9.877, 1.91, 17.721], [1.178, 0.351, 22.923], [7.148, 0.552, 17.067], [6.439, 9.445, 23.401], [6.647, 8.263, 19.095], [7.43, 3.149, 17.32], [3.451, 9.66, 16.976], [9.732, 9.38, 14.05], [9.475, 0.062, 15.761], [3.616, 7.874, 16.944], [2.053, 6.995, 16.809], [0.054, 8.015, 14.867], [1.128, 3.981, 11.41], [7.593, 1.896, 13.403], [8.047, 8.881, 14.423], [0.897, 10.333, 13.901], [8.643, 1.45, 16.54], [9.688, 3.36, 19.314], [0.761, 9.718, 19.077], [6.135, 0.917, 12.731], [7.047, 7.08, 17.572], [8.439, 7.466, 19.965], [2.264, 3.619, 15.785], [9.932, 7.881, 17.527], [9.965, 8.45, 19.181], [8.379, 9.685, 19.112], [1.717, 2.034, 15.504], [6.779, 7.226, 14.727], [8.823, 0.578, 13.236], [8.639, 2.447, 15.019], [9.76, 5.037, 17.501], [9.846, 8.68, 12.308], [6.635, 6.707, 12.763], [4.697, 7.555, 15.587]]}, "structure_after_r2SCAN": {"cell_angstrom": [10.5, 10.5, 30.0], "elements": "O O Si O O O O Si O O O Si O O O Si O Si Si O O O O O O O Si O Si Si O O O Si O O Si O Si O Si O O O O Si O O Si O Si O O O O Si O O Si O O Si Si O O Si Si O Si Si O O O O Hf O O O O O O O O O Hf Hf O Hf Hf O O Hf O Hf O O O Hf O Hf Hf O O O O O O Hf Hf O O O Hf Hf O O Hf O Hf O O Hf O O O Hf O O O O Hf Hf O Hf O O O Hf O O O O Hf Hf O O W O W O O O W O O W Yb O O O O W O W O O Yb O O O O O O", "tags": "10001001100001100100101100100110101011111001100111110011100001001111001122121112221222121112211211212121222122111212121122221221111222112111212111111111111111111111111111111", "positions_angstrom": [[6.471, 9.246, 9.672], [10.329, 9.98, 5.286], [3.38, 1.358, 5.989], [6.757, 5.049, 8.183], [1.49, 1.149, 11.852], [6.169, 8.656, 5.485], [4.841, 9.188, 7.668], [3.843, 8.386, 11.712], [4.889, 4.616, 13.089], [3.032, 5.545, 5.06], [8.821, 7.913, 5.362], [7.364, 7.682, 6.029], [7.902, 3.769, 6.214], [8.642, 7.713, 10.052], [2.496, 2.339, 9.837], [0.332, 0.782, 6.104], [10.494, 8.426, 7.394], [3.902, 2.152, 9.029], [10.331, 9.633, 8.483], [9.469, 2.91, 8.21], [9.301, 4.581, 10.324], [4.723, 3.605, 8.81], [5.859, 5.075, 10.686], [4.797, 0.848, 9.557], [10.488, 4.592, 6.506], [1.016, 7.548, 5.095], [8.969, 3.098, 9.727], [3.54, 8.05, 5.723], [9.413, 3.357, 6.649], [5.377, 5.796, 12.052], [6.108, 5.01, 15.542], [0.295, 0.471, 7.707], [10.118, 2.1, 10.399], [10.304, 8.426, 5.764], [4.079, 6.779, 11.75], [1.853, 0.997, 5.668], [2.02, -0.024, 12.814], [7.95, 2.954, 12.236], [4.906, -0.074, 13.569], [3.818, 3.675, 15.152], [1.193, 2.363, 10.846], [9.912, 2.078, 5.782], [6.963, 6.157, 5.725], [7.32, 3.001, 9.702], [1.014, 4.848, 9.027], [3.625, 4.202, 5.827], [1.872, 6.428, 7.226], [2.395, 9.007, 12.168], [7.788, 8.629, 8.997], [4.008, 8.928, 10.197], [6.172, 4.156, 9.401], [6.102, 2.637, 14.434], [3.558, 1.579, 7.596], [3.666, 2.724, 5.137], [3.42, 0.56, 13.421], [5.0, 9.742, 9.212], [4.893, 8.972, 12.84], [4.324, 0.111, 5.522], [2.386, 6.914, 5.742], [5.187, 4.408, 6.194], [7.48, 7.823, 7.628], [10.066, 7.968, 10.805], [4.714, 9.126, 6.066], [2.556, 3.998, 7.05], [0.397, 9.077, 9.907], [0.352, 5.033, 10.486], [5.307, 4.023, 14.527], [1.004, 4.811, 15.286], [6.7, 4.818, 6.571], [1.29, 4.928, 7.462], [0.387, 6.573, 10.983], [8.738, 9.902, 8.677], [6.319, 5.339, 24.858], [1.068, 8.093, 23.098], [5.06, 0.288, 17.091], [1.06, 5.366, 22.906], [10.063, 1.358, 20.604], [8.506, 6.092, 15.528], [9.836, 9.338, 21.275], [4.572, 8.095, 23.086], [4.571, 0.12, 22.901], [6.319, 0.089, 24.854], [2.787, 6.483, 20.694], [2.816, 5.341, 24.852], [9.821, 9.213, 23.395], [8.067, 1.376, 24.491], [4.722, 2.023, 17.882], [8.067, 6.625, 24.488], [1.096, 0.062, 20.755], [2.852, 9.519, 21.315], [9.652, 4.5, 21.157], [4.568, 1.378, 24.484], [4.567, 2.844, 23.095], [4.512, 0.053, 20.711], [6.271, 4.222, 21.294], [9.818, 7.778, 24.923], [4.571, 4.343, 19.173], [8.278, 0.238, 20.79], [6.316, 7.78, 24.91], [4.451, 5.52, 20.806], [4.568, 6.63, 24.479], [6.372, 9.68, 21.219], [6.316, 2.53, 24.919], [4.881, 1.942, 20.409], [1.064, 2.841, 23.095], [9.816, 5.336, 24.858], [8.074, 8.09, 23.098], [7.65, 5.056, 17.045], [9.814, 3.96, 23.388], [9.815, 2.528, 24.916], [2.568, 1.083, 19.878], [1.169, 3.811, 19.516], [7.808, 5.538, 20.877], [2.815, 3.961, 23.388], [0.267, 6.887, 20.012], [2.822, 7.78, 24.909], [1.213, 5.305, 20.818], [9.822, 0.088, 24.867], [-0.119, 6.259, 16.199], [4.422, 7.342, 18.511], [2.816, 2.529, 24.915], [2.821, 9.213, 23.384], [8.074, 0.114, 22.91], [4.57, 5.365, 22.902], [2.929, 3.981, 21.272], [1.067, 1.377, 24.487], [2.823, 0.089, 24.852], [7.658, 1.896, 19.946], [2.283, 3.113, 17.429], [6.018, 6.766, 20.64], [6.179, 2.967, 19.166], [6.318, 3.962, 23.389], [8.065, 2.837, 23.095], [1.065, 6.627, 24.487], [5.291, 9.815, 18.9], [7.616, 4.57, 19.16], [8.066, 5.364, 22.906], [3.053, 2.921, 19.344], [5.258, -0.134, 15.14], [9.817, 1.722, 17.712], [1.064, 0.118, 22.906], [7.073, 0.355, 17.091], [6.325, 9.213, 23.384], [6.511, 8.075, 19.173], [7.392, 2.964, 17.354], [3.359, 9.537, 17.024], [9.648, 9.254, 14.032], [9.383, -0.068, 15.722], [3.468, 7.732, 17.05], [1.89, 6.861, 16.967], [-0.052, 7.887, 14.925], [1.133, 3.922, 11.415], [7.505, 1.774, 13.38], [7.954, 8.718, 14.374], [0.835, 10.159, 13.858], [8.539, 1.31, 16.54], [9.576, 3.191, 19.255], [0.694, 9.496, 19.098], [6.048, 0.767, 12.736], [6.923, 6.906, 17.654], [8.293, 7.285, 20.041], [2.094, 3.411, 15.683], [9.778, 7.697, 17.604], [9.847, 8.263, 19.272], [8.268, 9.507, 19.158], [1.436, 1.99, 15.008], [6.637, 7.12, 14.792], [8.746, 0.455, 13.218], [8.524, 2.315, 15.007], [9.634, 4.878, 17.507], [9.798, 8.56, 12.301], [6.522, 6.574, 12.843], [4.522, 7.351, 15.673]]}, "run_times": ["melt and quench of 2 cells with the learned potential PET-MAD, 64 runs (173 atoms): 2,274 to 6,916 s each on 4 vCPUs (AMD EPYC, Intel Xeon).", "r²SCAN relaxation in VASP, 128 runs (173 atoms): 1,358 to 14,206 s each on 16 vCPUs (AMD EPYC, Intel Xeon).", "HSE06 single point in VASP, 4 runs (173 atoms): 2,264 to 3,886 s each on 16 vCPUs (AMD EPYC, Intel Xeon)."]}